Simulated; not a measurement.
{"formula": "Ca2SiSe4", "space_group": "Pnma", "property": "point defect", "of": {"defect": "interstitial H"}, "method": {"name": "DD-RSH-CAM supercell at one k-point, with the atoms held where r²SCAN+rVV10 left them after a search in PBEsol, and corrected for its size", "program": "VASP 6.6.1, with our DFT code for the band gap and the permittivities, and pydefect 0.10.1 for the correction", "known_error": "Hydrogen's levels were 0.13 eV from measured ones on average in eight semiconductors, though in wide gaps it came out deep where a shallow state is also seen."}, "notes": ["Charges from +1 to −1 were calculated, in a supercell of 56 atoms whose images lie 10.7 Å apart. There, at one mean-value k-point, away from Γ, VASP relaxed eleven defect structures with PBEsol, and then, with r²SCAN+rVV10, the best at each charge that the defect held. A relaxation stops, often at its first step in the second functional, once it is predicted to gain under 4 meV more in the first or 8 meV in the second, and that gain is counted. One that runs out of steps may have up to 50 meV left. The size correction (after Kumagai and Oba) uses a static permittivity of 7.8 to 8.6 by axis.", "Only its likeliest places were calculated, so a lower one may have been missed. Only the nearest neighbours are listed, so longer bonds may be left out.", "The remaining notes are on the crystal's structure and ground state.", "The gap in r²SCAN+rVV10 is typically 20 to 30% too narrow, by our tests."], "caution": "The crystal's structure or ground state is in some doubt; see the notes after the results.", "structure": {"cell": {"a": 14.038, "b": 8.527, "c": 6.521}, "sites": [["Ca", "4a", 0, 0, 0], ["Ca", "4c", 0.2275, 0.25, 0.4767], ["Si", "4c", 0.4074, 0.25, 0.9005], ["Se", "4c", 0.0586, 0.25, 0.7297], ["Se", "4c", 0.4085, 0.25, 0.2464], ["Se", "8d", 0.1702, 0.5399, 0.2606]], "relaxed_in": "r²SCAN+rVV10", "starting_structure": "a calculated one from the Materials Project"}, "values": {"host_band_gap_eV": 4.21, "stable_charges": [1, -1], "transition_levels": [{"charges": "+1/-1", "above_valence_band_eV": 2.47, "below_conduction_band_eV": 1.74}]}, "ground_state": {"method": "r²SCAN+rVV10", "program": "our DFT code", "energy_above_hull_meV_per_atom": 8, "magnetic_order": "none"}, "notes_on_the_results": {"notes": ["VASP then ran DD-RSH-CAM on three of the defect's structures and on the perfect cell, with the atoms held. Those are the states that were stable in r²SCAN or might become so, and the hybrid hasn't tested any other charge. The valence-band top is the perfect cell's highest level, moved by r²SCAN's step from its k-point to the true top, and the gap of 4.2 eV is DD-RSH-CAM's by our DFT code. DD-RSH-CAM's share of exact exchange falls from 100% at short range to 21% at long range, which is the inverse of the crystal's electronic permittivity, and is half way between at 0.4 Å.", "As the Fermi level rises through the gap, the defect's charge goes from +1 to −1. (+1/−1) lies 2.47 eV above the valence-band top and 1.74 eV below the conduction-band bottom. It takes more than one electron at once (negative U), and there the charge 0 lies 0.54 eV higher.", "Counting from the valence-band top, the study from r²SCAN+rVV10's energies, in HSE06's gap of 3.5 eV, has (+1/−1) at 1.81 eV. That puts (+1/−1) 1.65 eV below HSE06's conduction-band bottom.", "At a charge of +1, it has 1 Se at 1.50 Å. At a charge of −1, it has 1 Si at 1.54 Å, and one Si atom has moved 0.7 Å towards it.", "The remaining notes are on the crystal's structure and ground state.", "Learned potentials relaxed some other structures of this formula and put them higher, and DFT didn't calculate them, so one may still be lower."]}, "run_times": {"this_property": ["Our DFT code, r²SCAN DFPT permittivity and Born charges with their ground state (28 atoms, 24 k-points, further k-points of its own for the field's response): 1.9 min on 16 vCPUs (AMD EPYC).", "Our DFT code, RPA@r²SCAN dielectric matrix at one q-point with its ground state (28 atoms, 2 k-points, 3,257 empty bands, 100 eV screening cutoff): 8.8 min on 16 vCPUs (Intel Xeon).", "Our DFT code, DD-RSH-CAM single point (28 atoms, 18 k-points): 3.8 min on 32 vCPUs (Intel Xeon).", "Our DFT code, DD-RSH-CAM's screened stand-in single point with band energies (28 atoms, 18 k-points, bands at 3 k-points): 12 min on 32 vCPUs (Intel Xeon).", "Our DFT code, r²SCAN single point (28 atoms, 12 k-points): 21 s on 4 vCPUs (AMD EPYC).", "Our DFT code, r²SCAN single point (28 atoms, 48 k-points): 18 s on 16 vCPUs (AMD EPYC).", "Our DFT code, r²SCAN single point with band energies, 3 runs (28 atoms, 12 k-points): from 12 s (bands at 12 k-points) to 42 s (bands at 80 k-points) on 16 vCPUs (AMD EPYC), summing to 78 s.", "Our DFT code, HSE06 single point with band energies (28 atoms, 18 k-points, bands at 3 k-points): 4.7 min on 32 vCPUs (AMD EPYC).", "Our DFT code, r²SCAN single point with band energies (28 atoms, 30 k-points, bands at 4 k-points): 15 s on 16 vCPUs (AMD EPYC).", "Our DFT code, r²SCAN DFPT Γ-point phonons, permittivity and Born charges with their ground state (28 atoms, 24 k-points, further k-points of its own for the field's response): 3.1 min on 16 vCPUs (AMD EPYC).", "pydefect, finite-size charge corrections, 13 runs: 2 to 3 s each on 4 vCPUs (AMD EPYC), summing to 36 s.", "Its runs, timed or not, include those on the perfect crystal, and the semilocal search for the defect's structures."]}}